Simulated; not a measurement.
{"formula": "NbFeCoIr", "space_group": "Pmmm", "property": "optical response and colour of a metal", "method": {"name": "r²SCAN", "program": "dft", "known_error": "In our tests on 21 metals, its reflectance near 633 nm missed the measured one by 4 percentage points in the median, but by 19 to 28 in copper, TiN and AuAl₂, and in an earlier test by 38 in VN."}, "notes": ["The spectrum is that of independent particles, without local fields or spin–orbit coupling. The free electrons' damping isn't calculated, but taken as 0.1 eV. The transitions between bands are smeared by 0.1 eV, and their lifetimes, which would smooth peaks and dips, are left out.", "A reflectance is a flat surface's at normal incidence, and the colour is that of its mirror reflection in daylight. They and ε are means over polarisations. The film is free-standing and has that mean ε, and the sunlight is AM1.5G. The sphere is far smaller than the wavelength, and a value for a range is a mean over photon energy.", "These are the figures of the magnetic order that is given, and can change much with that order. The plasma energy and colour can be far off if the moments are false.", "The lowest plasmon is taken as the first energy at which ε₁ rises through zero with an ε₂ under 2, or under 5 if that zero is sharp. The strongest peak of energy loss can lie far higher. Over 8 eV ε₁ often grazes zero, so the plasmon can be many eV wide, and another zero could have counted. Its energy hasn't been tested against measurement.", "The remaining notes are on the crystal's structure and ground state.", "r²SCAN puts the magnetic metals Cr, Fe and Co too low in energy beside many of their compounds, so one that has been made can seem unstable, most of all where that element is among its competing phases.", "r²SCAN can give a metal moments that are too large, or that the real one lacks, and can choose the wrong order."], "values": {"unscreened_plasma_energy_of_free_electrons_eV": 4.58, "least_unscreened_plasma_energy_over_polarisations_eV": 4.37, "polarisation_of_plasmon_and_onset": "along a", "lowest_plasmon_eV": 9.16, "interband_onset_eV": null, "reflectance_percent": {"450 nm": 65, "550 nm": 65, "633 nm": 64, "650 nm": 63}, "permittivity_at_633_nm": {"ε1": 16, "ε2": 49}, "interband_ε2": {"0.5 eV": 26, "0.75 eV": 25, "1 eV": 20, "1.25 eV": 30, "1.5 eV": 33, "2 eV": 48, "3 eV": 27, "5 eV": 9.5}, "colour_CIELAB": {"L*": 84, "a*": -1, "b*": 0, "C*": 1}, "sunlight_absorbed_by_an_opaque_piece_percent": 39, "daylight_through_a_10_nm_film_percent": 8, "width_of_hyperbolic_range_eV": 0.0, "absorption_of_a_small_sphere_in_water_um2_per_um3": {"400 to 700 nm": 7.0, "700 to 1350 nm": 2.4}, "mean_interband_ε2_from_800_to_2500_nm": 26}, "structure": {"cell": {"a": 3.812, "b": 3.667, "c": 3.853}, "sites": [["Nb", "1a", 0, 0, 0], ["Fe", "1d", 0.5, 0, 0.5], ["Co", "1f", 0.5, 0.5, 0], ["Ir", "1g", 0, 0.5, 0.5]], "relaxed_in": "r²SCAN", "starting_structure": "a calculated one from the Alexandria database"}, "ground_state": {"method": "r²SCAN", "program": "dft", "energy_above_hull_meV_per_atom": 191, "magnetic_order": "ferromagnetic"}, "notes_on_the_results": {"notes": ["The free electrons' plasma energy is 4.58 eV (4.9 along a, 4.4 along b and 4.5 along c). The plasmon is given for light polarised along a, where the crystal conducts best. That polarisation's ε₁ first rises through zero at 0.87 eV, but with an ε₂ of 28 that is too damped to count as a plasmon. The lowest zero that is sharp, or has little loss, is the plasmon at 9.16 eV.", "Up to 8 eV, the mean ε₂ of the transitions between bands has a local peak of 48 at 2.0 eV. For light polarised along a, the ε₂ of the transitions between bands is already over 1 at 0.3 eV, the lowest energy that is looked at, so no onset is given. A clear window, in which it stays under 1 just above the plasmon, is looked for only where the plasmon lies under 5 eV.", "The absorption of a small sphere of it in water has no strong, clear peak between 0.5 and 5 eV, but rises to 47 μm² per μm³ by 5 eV. The sphere's plasmon needs ε₁ near −3.5 and a small ε₂.", "From 0.69 eV to 0.86 eV, ε₁ is negative for one polarisation and positive for another, and that is the widest of several such stretches. But to count as hyperbolic it has to be larger in size than ε₂ in both, and no such range is 0.05 eV wide. Within that stretch it comes nearest at 0.76 eV, where ε is −8.0 + 36i along a, 4.4 + 22i along b and 6.5 + 30i along c."]}, "run_times": {"this_property": ["r²SCAN single point with independent-particle optics (4 atoms, 3,744 k-points, 38 empty bands, k·p interpolation between the k-points, spin-polarised): 4.8 min on 16 vCPUs (AMD EPYC)."]}}